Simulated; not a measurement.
{"material": "A free film of tetragonal (P4₂/nmc) Hf0.5Zr0.5O2 with (100) faces, 8 layers of cations thick, at its crystal's own lattice, with 2 × (H2O taken up) on each face of the cell", "series": ["A free film of tetragonal (P4₂/nmc) Hf0.5Zr0.5O2 with (100) faces, 8 layers of cations thick, at its crystal's own lattice, with both faces ended alike. What changes is the ending.", "A free film of a compound in the phase tetragonal (P4₂/nmc) with (100) faces, 8 layers of cations thick, at its crystal's own lattice, with 2 × (H2O taken up) on each face of the cell. What changes is the compound.", "A free film of Hf0.5Zr0.5O2 with faces that come from the fluorite cube's {110}, 8 layers of cations thick, at its crystal's own lattice, with 2 × (H2O taken up) on each face of the cell. What changes is the phase and its face.", "A free film of tetragonal (P4₂/nmc) Hf0.5Zr0.5O2 with (100) faces, 8 layers of cations thick, at its crystal's own lattice, with n × (H2O taken up) on each face of the cell. What changes is the number n."], "method": "Plane-wave PAW DFT in VASP 6.6.1, with static nuclei and a 600 eV cutoff, on a neutral periodic film of Hf8Zr8O36H8 with 14 Å of vacuum and a dipole correction. It was cut from the crystal's r²SCAN+rVV10 structure (indexed on a cell of 3.580, 3.580 and 5.181 Å at 90.0°, 90.0° and 90.0°), with a face of 5.181 × 7.160 Å at 90.0°. Hf and Zr fill alternate planes, which cross the film. Energies are on a 2×1 k-mesh that is shifted off Γ. Levels are on a 2×2 one with Γ, which can miss a band's edge, and so are HSE06's energies, as differences from r²SCAN+rVV10's. One-shot HSE06 is HSE06's energy and levels on r²SCAN+rVV10's orbitals, without self-consistency. There is no vibrational energy, substrate or electrode. The learned potential PET-MAD, with an electrostatic term of ours, relaxed 543 arrangements of a face on 1 cut of the crystal, with the inside held, and then 48 whole films. It also relaxed 5 starts made from the forms that like films take at another thickness or strain, in a smaller cell or in a like compound, or from its own with Hf and Zr exchanged. With steps from PET-MAD, r²SCAN+rVV10 relaxed 3 structures, and this is the lowest that keeps the phase. The others ended +0.02 and +0.04 eV from it. No larger cell was searched, and no other phase unless this film or a like one fell into it. Every atom was free, with no symmetry. The other functionals' values are single points on that structure and on its crystal's. By our own marks, a film keeps its phase if at most a twentieth of its middle layers' bonds break, as few are new, and as vectors they lie within 0.3 Å of the crystal's on average, and keep 40% of the differences between their lengths. A bond that moves by over 1.2 Å counts as broken.", "known_errors": ["r²SCAN+rVV10's adsorption energies of water, with no vibrations, against 10 heats measured on oxides' powders: 39% off on average (our mark is 25%), and 10 are too large in size; the changes between them are 59% off (mark 50%), and 26 of 33 go the right way. This missed our marks.", "r²SCAN+rVV10's adsorption energies of water and ammonia, with no vibrations, against 6 from thermal desorption off single faces of TiO2 and MgO: 24% off on average (our mark is 25%), and 5 are too large in size; the changes between them are 40% off (mark 50%), and 6 of 6 go the right way. This met our marks.", "r²SCAN+rVV10's surface energies with water, against 7 measured on powders: 62% off on average (our mark is 25%), and 0 are too large in size; the changes between them are 92% off (mark 50%), and 13 of 17 go the right way. This missed our marks.", "The crystals' ionisation energies in HSE06, one-shot or self-consistent, against 9 from photoemission on oxides and GaN: 7% off on average (our mark is 10%), and 3 are too large in size; the changes between them are 71% off (mark 50%), and 24 of 27 go the right way. This missed our marks.", "A search with twice the effort, from another seed, found a lower form, by over 0.02 J/m², in 3 of 34 films with an ending or moved ions that keep their phase. The largest gain was 0.09 J/m², or 8% of their mean surface energy.", "The records give the forms so found, but a film with no such start may have missed as much.", "With hydrogen on the faces, the levels depend on which of several nearly tied arrangements is lowest. In 33 of our first 94 watered films with several forms, those within 0.1 eV of each other differed by over 0.5 eV in the vacuum's step, and by up to 1.9 eV, or 30% of an ionisation energy.", "In PBEsol, Quantum ESPRESSO's energies for each area differ from VASP's by 1.1% on average, in 82 of our bare films.", "On average over the 306 of our bare Hf0.5Zr0.5O2 films that had both, one-shot HSE06 differs from self-consistent HSE06 by 0.2% in the energy for each area, +0.05 eV (+0.6%) in the ionisation energy and +0.13 eV (+2.4%) in the gap."], "doubts": ["Some of these results are doubtful; see the notes after them."], "thickness_at_the_crystal's_density_nm": 1.43, "r²SCAN+rVV10_phase": "Of the 96 bonds that its middle has as cut, it has broken 2, and it has made 0 new. As vectors they lie 0.19 Å from the crystal's, and have 91% of the differences between their lengths. The coordination there is 6.7. So it keeps its phase.", "energies": {"about": "The film's energy over that of its crystal and the gases, for the area of its two faces, so it's their mean. The cell takes up 4 H2O, as free molecules at 0 K.", "surface_energy_J_per_m2": {"r²SCAN+rVV10": 0.27, "r²SCAN": 0.131, "PBEsol": 0.086, "LDA": 0.018, "one-shot HSE06": 0.13, "spread_as_percent_of_the_main_value": 93}, "the_compound's_usual_phase": "monoclinic (P2₁/c)", "the_film's_energy_over_that_phase's_crystal_and_the_gases_meV_per_cation": {"r²SCAN+rVV10": 172.6, "r²SCAN": 151.7, "PBEsol": 131.4, "LDA": 89.7, "one-shot HSE06": 163.1}, "its_own_crystal's_part_of_that_meV_per_cation": {"r²SCAN+rVV10": 94.5, "r²SCAN": 113.7, "PBEsol": 106.7, "LDA": 84.5, "one-shot HSE06": 125.5}, "coverage": "5.39 × (H2O taken up) per nm²", "energy_of_the_change_from_the_bare_film_eV": {"for": "each (H2O taken up)", "r²SCAN+rVV10": -1.889, "r²SCAN": -1.753, "PBEsol": -1.695, "LDA": -2.1, "one-shot HSE06": -1.636, "methods_agree_on_the_sign": "yes"}}, "r²SCAN+rVV10_stress": {"about": "The film's stress beyond its crystal's, as the mean of its two faces. It's positive where a face would shrink, and x is along the cell's first axis.", "surface_stress_N_per_m": {"xx": -1.03, "yy": 2.31, "xy": 0.74}}, "levels_eV": {"the_top's_vacuum_over_the_bottom's": {"r²SCAN+rVV10": 0.0, "r²SCAN": 0.0, "PBEsol": 0.0, "LDA": 0.0}, "about_the_edges": "Against the vacuum beside each face. The film's own edges are its last filled and first empty levels, wherever in the film they lie. The crystal's edges are those of the bulk, placed by the mean potential at the middle layers' cations, so they leave out surface states and confinement.", "the_film's_own_edges": {"r²SCAN+rVV10": {"top": {"ionisation_energy": 5.51, "electron_affinity": 0.86}, "bottom": {"ionisation_energy": 5.51, "electron_affinity": 0.86}, "gap": 4.65}, "one-shot HSE06": {"top": {"ionisation_energy": 6.25, "electron_affinity": 0.75}, "bottom": {"ionisation_energy": 6.26, "electron_affinity": 0.75}, "gap": 5.5}}, "the_crystal's_edges": {"r²SCAN+rVV10": {"top": {"ionisation_energy": 5.6, "electron_affinity": 0.79}, "bottom": {"ionisation_energy": 5.61, "electron_affinity": 0.8}, "gap": 4.81}, "one-shot HSE06": {"top": {"ionisation_energy": 6.31, "electron_affinity": 0.29}, "bottom": {"ionisation_energy": 6.31, "electron_affinity": 0.3}, "gap": 6.01}}, "change_in_the_crystal's_ionisation_energy_from_the_bare_film_as_the_faces'_mean": {"r²SCAN+rVV10": -1.63, "one-shot HSE06": -1.62, "methods_agree_on_the_sign": "yes"}}, "r²SCAN+rVV10_structure": {"about": "Coordinations are Hoppe's effective ones, with their weighted bond lengths. An anion's charge is Bader's, with its hydrogens'. A face's anions are those down to 1.2 Å under its outer layer of cations.", "space_group_within_0.05_A": "P-1", "its_cut_leaves_two_like_faces": true, "the_crystal": {"coordination": 6.7, "bond_A": 2.15, "bader_charge_e": 2.68, "anions": ["8 O on 4 cations at 2.22 Å, -1.34 e"]}, "layers_of_cations_from_the_top": {"coordination": [6.3, 7.1, 6.6, 6.7, 6.7, 6.6, 7.1, 6.3], "bond_A": [2.113, 2.164, 2.147, 2.154, 2.154, 2.147, 2.164, 2.113], "bader_charge_e": [2.65, 2.68, 2.67, 2.68, 2.68, 2.67, 2.68, 2.65]}, "spacings_between_them_A": [1.483, 2.008, 1.676, 1.892, 1.676, 2.009, 1.482], "their_changes_from_the_crystal's_percent": [-17.2, 12.2, -6.4, 5.7, -6.4, 12.2, -17.2], "each_face's_anions_and_any_foreign_ones_inside": {"top": ["3 O on 3 cations at 2.10 Å, -1.31 e", "1 OH on 1 cation at 2.08 Å, -0.70 e", "1 OH on 2 cations at 2.23 Å, -0.71 e", "1 OH2 on 1 cation at 2.31 Å, +0.01 e"], "bottom": ["3 O on 3 cations at 2.10 Å, -1.31 e", "1 OH on 1 cation at 2.08 Å, -0.70 e", "1 OH on 2 cations at 2.23 Å, -0.71 e", "1 OH2 on 1 cation at 2.31 Å, +0.01 e"]}, "cell_A": [[5.181, 0.0, 0.0], [0.0, 7.16, 0.0], [0.0, 0.0, 31.5]], "fractional_positions": {"H": "0.9505 0.7366 0.7781; 0.2384 0.2106 0.7778; 0.0649 0.0347 0.7644; 0.6552 0.0244 0.7295; 0.8441 0.7264 0.2704; 0.4347 0.7161 0.2355; 0.2611 0.5403 0.2221; 0.5496 0.0143 0.2219", "O": "0.0802 0.1771 0.7637; 0.0212 0.8180 0.7569; 0.3046 0.4925 0.7040; 0.7143 0.0771 0.7032; 0.8216 0.4972 0.7001; 0.2283 0.9911 0.6904; 0.8174 0.7713 0.6471; 0.3290 0.2687 0.6408; 0.3252 0.7249 0.6405; 0.8260 0.2470 0.6400; 0.2213 0.0015 0.5896; 0.6978 0.5168 0.5885; 0.7198 0.9954 0.5840; 0.1864 0.4965 0.5775; 0.2993 0.7602 0.5302; 0.7975 0.2567 0.5290; 0.7976 0.7454 0.5275; 0.2993 0.2401 0.5273; 0.2000 0.5106 0.4726; 0.7019 0.0053 0.4724; 0.7018 0.4941 0.4710; 0.2001 0.9905 0.4697; 0.3131 0.2542 0.4224; 0.7796 0.7554 0.4159; 0.8017 0.2339 0.4114; 0.2781 0.7493 0.4103; 0.6733 0.5037 0.3599; 0.1740 0.0258 0.3595; 0.1703 0.4821 0.3591; 0.6819 0.9794 0.3528; 0.2711 0.7597 0.3095; 0.6776 0.2535 0.2999; 0.7851 0.6735 0.2967; 0.1946 0.2583 0.2959; 0.4784 0.9328 0.2431; 0.4194 0.5737 0.2362", "Hf": "0.0782 0.7229 0.6953; 0.5693 0.4977 0.6510; 0.0152 0.2453 0.5821; 0.5093 0.0001 0.5290; 0.9901 0.7507 0.4710; 0.4842 0.5054 0.4178; 0.9300 0.2531 0.3489; 0.4210 0.0278 0.3047", "Zr": "0.0643 0.2563 0.6928; 0.5190 0.9999 0.6429; 0.0090 0.7488 0.5843; 0.5000 0.5014 0.5310; 0.9995 0.2493 0.4689; 0.4905 0.0019 0.4156; 0.9805 0.7508 0.3570; 0.4351 0.4944 0.3071"}}, "notes_on_the_results": {"doubts": ["The bare film that its change counts from is only metastable, 0.30 J/m² over one that has left the phase, in r²SCAN+rVV10."]}, "run_times": ["a crystal's r²SCAN+rVV10 relaxation in VASP, with steps from PET-MAD, 6 runs (12 to 24 atoms): 246 to 776 s each on 16 vCPUs (AMD EPYC, Intel Xeon).", "a search of the faces with the learned potential PET-MAD, 5 runs (48 to 60 atoms): 225 to 532 s each on 16 vCPUs (AMD EPYC, Intel Xeon).", "a film's r²SCAN+rVV10 relaxation in VASP, with steps from PET-MAD, 9 runs (48 to 60 atoms): 462 to 2,118 s each on 16 vCPUs (AMD EPYC, Intel Xeon).", "relaxations with the learned potential PET-MAD, 4 runs (48 to 60 atoms): 31 to 115 s each on 8 vCPUs (AMD EPYC, Intel Xeon).", "a film's single points in VASP, in r²SCAN+rVV10, r²SCAN, PBEsol and the LDA, with Bader's charges by critic2, 2 runs (48 to 60 atoms): 648 to 759 s each on 16 vCPUs (AMD EPYC, Intel Xeon).", "a film's one-shot HSE06 single point in VASP, after one in r²SCAN+rVV10, 2 runs (48 to 60 atoms): 612 to 928 s each on 16 vCPUs (AMD EPYC).", "a crystal's single points in VASP, in r²SCAN+rVV10, r²SCAN, PBEsol and the LDA, with Bader's charges by critic2 (12 atoms): 167 s on 8 vCPUs (AMD EPYC).", "a crystal's one-shot HSE06 single point in VASP, after one in r²SCAN+rVV10, 3 runs (12 atoms): 121 to 210 s each on 8 vCPUs (AMD EPYC, Intel Xeon).", "a crystal's single points in VASP, in r²SCAN+rVV10, r²SCAN, PBEsol and the LDA, with Bader's charges by critic2, 2 runs (12 atoms): 173 to 322 s each on 16 vCPUs (AMD EPYC).", "a film's HSE06 single point in VASP, after one in r²SCAN+rVV10 (48 atoms): 4,348 s on 32 vCPUs (AMD EPYC).", "a crystal's HSE06 single point in VASP, after one in r²SCAN+rVV10 (12 atoms): 1,375 s on 32 vCPUs (AMD EPYC).", "a molecule's r²SCAN+rVV10 relaxation in VASP, and its single points in the other functionals (3 atoms): 457 s on 16 vCPUs (AMD EPYC)."]}